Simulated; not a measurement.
{"formula": "C19H15NO3S", "space_group": "P-1", "property": "refractive index and optical absorption", "method": {"name": "r²SCAN+rVV10 by independent particles, moved to HSE06's gap, without excitons, local fields, phonons or spin–orbit coupling", "program": "dft", "known_error": "In our tests on three crystals of molecules or rare-gas atoms the refractive index was 6 to 9% too high, partly because their relaxed cells are denser than the measured ones."}, "notes": ["Local fields, which are strong in a molecule or a molecular ion, would lower the index most along its bonds, and can halve the birefringence, though they hardly changed a carbonate's.", "The onsets rest on HSE06's gap, which is too narrow in such crystals, and leave out excitons, which lower a real edge and so take back much of that error, or reverse it. In our two tests, that gap lay 0.3 and 0.4 eV above the measured edge of absorption.", "Coordinates of k are in the reciprocal axes of the conventional cell."], "caution": "The crystal's structure or ground state is in some doubt; see the notes after the results.", "structure": {"cell": {"a": 7.465, "b": 7.887, "c": 12.569, "alpha": 86.8, "beta": 84.09, "gamma": 83.73}, "sites": [["C", "2i", 0.0805, 0.1999, 0.1027], ["C", "2i", 0.1148, 0.3425, 0.1562], ["C", "2i", 0.126, 0.1893, 0.9946], ["C", "2i", 0.1945, 0.4771, 0.1019], ["C", "2i", 0.1899, 0.9117, 0.6265], ["C", "2i", 0.2073, 0.3232, 0.9357], ["C", "2i", 0.2098, 0.6813, 0.2597], ["C", "2i", 0.2346, 0.6271, 0.1527], ["C", "2i", 0.2323, 0.0162, 0.5248], ["C", "2i", 0.2429, 0.4687, 0.9892], ["C", "2i", 0.2521, 0.3158, 0.8242], ["C", "2i", 0.2834, 0.8392, 0.2577], ["C", "2i", 0.2947, 0.4932, 0.4428], ["C", "2i", 0.2976, 0.9599, 0.3402], ["C", "2i", 0.32, 0.7548, 0.0913], ["C", "2i", 0.3257, 0.6008, 0.9275], ["C", "2i", 0.3315, 0.4458, 0.7662], ["C", "2i", 0.3649, 0.7553, 0.977], ["C", "2i", 0.3704, 0.5874, 0.8183], ["H", "2i", 0.0176, 0.0978, 0.1484], ["H", "2i", 0.0785, 0.3482, 0.2414], ["H", "2i", 0.0609, 0.8585, 0.6265], ["H", "2i", 0.1028, 0.0787, 0.9527], ["H", "2i", 0.1284, 0.1225, 0.5128], ["H", "2i", 0.183, 0.9908, 0.6955], ["H", "2i", 0.2233, 0.2039, 0.7851], ["H", "2i", 0.2374, 0.4308, 0.5161], ["H", "2i", 0.2959, 0.8071, 0.6359], ["H", "2i", 0.3628, 0.0677, 0.5224], ["H", "2i", 0.3678, 0.5974, 0.4629], ["H", "2i", 0.3659, 0.4375, 0.6807], ["H", "2i", 0.3815, 0.3991, 0.3956], ["H", "2i", 0.416, 0.9834, 0.1307], ["H", "2i", 0.4375, 0.6899, 0.7755], ["O", "2i", 0.2384, 0.9014, 0.4382], ["O", "2i", 0.356, 0.0977, 0.3216], ["O", "2i", 0.4262, 0.8772, 0.9246], ["N", "2i", 0.3486, 0.8792, 0.1556], ["S", "2i", 0.103, 0.5763, 0.3714]], "relaxed_in": "r²SCAN+rVV10", "starting_structure": "a measured one from the Crystallography Open Database"}, "values": {"refractive_index_at_long_wavelengths": 1.97, "electronic_permittivity": 3.88, "refractive_index_at_589_nm": 2.16, "refractive_index_at_589_nm_by_polarisation": {"at 29° from a": 1.62, "at 26° from c": 2.3, "at 25° from b": 2.46}, "birefringence_at_long_wavelengths": 0.566, "birefringence_at_589_nm": 0.84, "abbe_number": null, "onset_of_direct_absorption_at_1_per_μm_eV": 2.5, "onset_above_band_gap_eV": 0.07, "onset_of_direct_absorption_at_10_per_μm_eV": 2.67, "direct_absorption_at_589_nm_per_μm": 0, "efficiency_of_an_ideal_solar_cell_0.5_μm_thick_by_direct_absorption_percent": 11.5}, "ground_state": {"method": "r²SCAN+rVV10", "program": "dft", "energy_above_hull_meV_per_atom": 182, "magnetic_order": "none"}, "notes_on_the_results": {"notes": ["Every transition is moved up by 0.57 eV, which makes the least direct gap 2.50 eV, as in HSE06. The band gap in HSE06 is 2.43 eV, and without phonons nothing is absorbed between the two.", "The transition across r²SCAN+rVV10's least direct gap, at a point near k = (0.33, −0.42, 0.33), is weak: its Kane energy 2|p|²/m is 0.04 eV, as a mean over polarisations. The first transition at that point whose mean Kane energy is 1 eV or more lies 1.11 eV higher.", "Some polarisation reaches 1 per μm at 2.50 eV, and at 2.69 eV all of them do, a spread of 0.19 eV. The first polarisation lies at 30° from b and the last at 42° from c, 65° apart.", "Up to 9 eV, the mean ε₂, smoothed by 0.1 eV, has peaks of 2.8 at 2.8 eV, 5.4 at 3.6 eV, 2.9 at 4.7 eV and 2.6 at 6.1 eV.", "The mean index rises by 0.3811 from 656 to 486 nm, for an Abbe number of 3.1, which doesn't count, since the crystal absorbs at or near those wavelengths.", "Sunlight (AM1.5G) offers 7.1 mA/cm² above the band gap of 2.43 eV, of which a film 500 nm thick on a mirror, with no reflection at its front, absorbs 5.9 by direct transitions. With only the radiative loss of a perfect absorber with that gap, a film's efficiency would be 11.5%.", "The remaining notes are on the crystal's structure and ground state.", "In our tests on crystals of molecules, so narrow a gap in r²SCAN+rVV10 was typically 25 to 40% narrower than HSE06's, which may itself be too narrow."]}, "run_times": {"this_property": ["HSE06 single point with band energies (78 atoms, 12 k-points, bands at 8 k-points): 53 s on 32 vCPUs (Intel Xeon).", "r²SCAN+rVV10 single point with independent-particle optics (78 atoms, 24 k-points, 302 bands, k·p interpolation between the k-points): 80 s on 16 vCPUs (AMD EPYC).", "r²SCAN+rVV10 single point with independent-particle optics (78 atoms, 24 k-points, 1 k-point for the optics, 100 empty bands): 43 s on 16 vCPUs (AMD EPYC).", "Together these used 61 vCPU-minutes."]}}